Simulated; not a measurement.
{"formula": "RbF", "space_group": "Fm-3m", "property": "relaxed structure and ground state", "method": {"name": "PBE", "program": "VASP 6.6.1", "in_general": "The crystal is relaxed with density functional theory in VASP, a plane-wave PAW code, using PBE, a GGA functional, with spin. DFT starts from a learned potential's guess (PET-MAD or PET-OMat) where that lies near the starting structure, and from the starting structure too where the guess goes far. A few collinear magnetic orders are tried wherever a moment survives, and the relaxation keeps the starting symmetry unless such an order lowers it. All this is at 0 K, for perfectly ordered crystals, without zero-point energy, spin–orbit coupling, a Hubbard U or long-range dispersion forces. VASP gives the energies, forces and stresses, and our own optimiser moves the atoms and the cell, with the stress corrected for the finite cutoff."}, "structure": {"cell": {"a": 5.745}, "sites": [["Rb", "4a", 0, 0, 0], ["F", "4b", 0.5, 0.5, 0.5]], "relaxed_in": "PBE", "starting_structure": "a measured one from the Crystallography Open Database", "before_relaxation": {"space_group": "Fm-3m", "cell": {"a": 5.64}, "sites": [["Rb", "4a", 0, 0, 0], ["F", "4b", 0.5, 0.5, 0.5]]}}, "values": {"volume_Å3_per_atom": 23.7, "density_g_per_cm3": 3.66, "formation_energy_eV_per_atom": -2.65, "band_gap_eV": 5.51, "least_direct_gap_eV": 5.54, "magnetic_order": "none"}, "measured": ["Measured at an unlisted temperature: a = 5.640 Å (Wyckoff, Crystal Structures, volume 1, 1963; COD 9008708). The relaxed volume is 5.7% larger."], "notes_on_the_results": {"notes": ["Relaxed RbF: space group Fm-3m, 2 atoms in the primitive cell, 23.70 Å³ per atom, 3.66 g/cm³", "Neighbours: Rb has 6 F at 2.87 Å [RbF₆ octahedron]. F has 6 Rb at 2.87 Å.", "Formation energy: −2.650 eV per atom, from bcc Rb (space group Im-3m) and F₂ molecules.", "Magnetism: no moments survive from a start with parallel spins.", "Band gap (PBE): 5.51 eV, indirect, from X to Γ. The least direct gap is 5.54 eV, at Γ."]}, "run_times": {"this_calculation": ["VASP, PBE single point, 2 runs (2 atoms): 7 s (432 k-points) and 8 s (5×5×5 k-mesh, spin-polarised, light settings) on 16 vCPUs (AMD EPYC).", "The learned potential PET-OMat, finite-difference Hessian to precondition DFT's relaxation (2 atoms): 8 s on 4 vCPUs (AMD EPYC).", "VASP, PBE relaxation (2 atoms, 5×5×5 k-mesh, 4 steps): 20 s on 16 vCPUs (AMD EPYC).", "VASP, PBE single point with band energies (2 atoms, 6×6×6 k-mesh, bands at 56 k-points): 12 s on 16 vCPUs (AMD EPYC).", "Together these used 13 vCPU-minutes."]}}